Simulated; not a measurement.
{"formula": "NiRh4Ir", "space_group": "C2/c", "property": "magnetic ground state among collinear orders", "method": {"name": "r²SCAN", "program": "dft", "known_error": "On metals of V to Ni other than oxides and halides in our tests, it told rightly whether a magnet has a net moment or is an antiferromagnet in 82 of 96, made strong magnets' net moments 14% too large on average, and gave moments to 13 of 22 that have no magnetic order. Its competing phases and elements may have used any of our builds. Put on one zero, their energies agreed within 0.13 meV per atom in nine of ten, but about one magnetic run in fifty ended in another state."}, "notes": ["The moments are spins alone, and a site's is that within a sphere whose radius is about 0.4 of its atom's shortest bond.", "A label such as Rh1 counts that element's sites, in the structure's order.", "The values with spin–orbit coupling rest on a further run, with no atom moved and the spins started along c. All the others leave it out.", "The polarisation is averaged over about 0.1 eV.", "Moments that are too large can reverse the polarisation's sign, as they do in iron.", "In our tests r²SCAN made most magnetic metals' net moments too large, a few by over half. A weak moment can be several times too large, and even a large one may not be real."], "caution": "Some of these results are doubtful; see the notes after them.", "values": {"magnetic_order": "ferromagnetic", "kind_of_order_is_decided_in_this_method": true, "net_moment_μB_per_formula_unit": 2.52, "magnetisation_T": 0.36, "site_moments_μB": {"Ni": 0.93, "Rh1": 0.47, "Rh2": 0.28, "Ir": 0.19}, "spin_polarisation_at_fermi_level_percent": 6, "with_spin_orbit": {"sizes_of_spin_moments_μB": {"Ni": 0.89, "Rh": {"from": 0.27, "to": 0.42}, "Ir": 0.17}, "net_spin_moment_μB_per_formula_unit": 2.33}, "without_it_on_the_same_k_points": {"sizes_of_spin_moments_μB": {"Ni": 0.91, "Rh": {"from": 0.28, "to": 0.44}, "Ir": 0.2}, "net_spin_moment_μB_per_formula_unit": 2.45}, "list_of_orders": [{"order": "parallel spins", "energy_meV_per_magnetic_atom": 0}, {"order": "spins opposed in all of the Ni–Rh1 pairs at 2.70 Å, 2/3 of the Ni–Ni pairs at 4.63 Å and half at 5.09 Å (0.2 μB on only 1/4 of the Rh)", "energy_meV_per_magnetic_atom": 14.9}, {"order": "spins opposed in 2/3 of the Ni–Ni pairs at 4.63 Å and 1/3 at 5.09 Å (0.1 μB on Rh)", "energy_meV_per_magnetic_atom": 15.3}]}, "structure": {"cell": {"a": 8.019, "b": 4.636, "c": 9.081, "beta": 107.27}, "sites": [["Ni", "4c", 0.25, 0.25, 0], ["Rh", "8f", 0.0821, 0.2459, 0.4999], ["Rh", "8f", 0.1691, 0.4191, 0.2497], ["Ir", "4e", 0, 0.9115, 0.25]], "relaxed_in": "r²SCAN", "starting_structure": "a calculated one from the Alexandria database"}, "ground_state": {"method": "r²SCAN", "program": "dft", "energy_above_hull_meV_per_atom": 46}, "notes_on_the_results": {"notes": ["By their coarse meshes of k-points, the list's energies can be several meV off.", "This is the lowest state found from 14 collinear starts. The list's distances and energies, per magnetic atom, are from rougher runs with fewer k-points, on the structure relaxed from parallel spins. With the two compared states relaxed and with the full k-points, the best other state lies 14.4 meV per magnetic atom higher. The list leaves out further states, from +15.3 up. The atoms that count as magnetic here are all of the Ni and half of the Rh."]}}